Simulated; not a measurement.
{"formula": "CrNi9Si2", "space_group": "P4/mmm", "property": "magnetocrystalline anisotropy and orbital moments", "method": {"name": "r²SCAN with spin–orbit coupling, in the projected form, by second variation, summed by tetrahedra", "program": "dft", "known_error": "On 20 ferromagnetic metals in our tests, given their measured structures and orders, it had the measured easy direction for 16 and the anisotropy constant within a factor of two for 10, but another order can reverse its sign. r²SCAN has no unique form for spins that can tilt. On 60 random magnets with small cells, in the DFT code but with smearing, older PAW data and coarser k-meshes, the spin–orbit part in its multicollinear form, which we trust less, differed from the projected form's by a median of 21%, and had the other sign for 6. In the projected form, second variation came within 10% of self-consistent runs for 56 of the 58 of those that had both."}, "notes": ["The anisotropy is for 0 K, and includes the dipolar energy. We haven't tested the orbital moments against measurements.", "An element's sites are numbered as they come in the structure.", "The remaining notes are on the crystal's structure and ground state.", "r²SCAN puts the magnetic metals Cr, Fe and Co too low in energy beside many of their compounds, so one that has been made can seem unstable, most of all where that element is among its competing phases.", "r²SCAN can give a metal moments that are too large, or that the real one lacks, and can choose the wrong order."], "caution": "Some of these results are doubtful; see the notes after them.", "values": {"anisotropy_constant_MJ_per_m3": -0.037, "anisotropy_energy_meV_per_magnetic_atom": -0.03, "easy_plane_at_right_angles_to": "c", "direction_is_clear_of_the_k_point_error": false, "spin_magnetisation_T": 0.18, "orbital_moments_μB": {"spins along c": {"Cr": -0.006, "Ni1": -0.007, "Ni3": 0.005, "Ni4": 0.012}, "spins along a": {"Cr": 0.001, "Ni1": -0.005, "Ni3": 0.004, "Ni4": 0.012}}}, "structure": {"cell": {"a": 3.487, "c": 10.431}, "sites": [["Cr", "1a", 0, 0, 0], ["Ni", "1c", 0.5, 0.5, 0], ["Ni", "2e", 0, 0.5, 0.5], ["Ni", "2h", 0.5, 0.5, 0.3357], ["Ni", "4i", 0, 0.5, 0.1705], ["Si", "2g", 0, 0, 0.3349]], "relaxed_in": "r²SCAN", "starting_structure": "a calculated one, made by putting other elements into a structure from the Materials Project or the Crystallography Open Database and relaxing it with the learned potential PET-OMat"}, "ground_state": {"method": "r²SCAN", "program": "dft", "energy_above_hull_meV_per_atom": 21, "magnetic_order": "ferromagnetic", "kind_of_order_is_decided_in_this_method": false}, "notes_on_the_results": {"notes": ["Spin–orbit coupling is added to the collinear state by second variation. In r²SCAN the spin moments within atomic spheres are Cr 2.27, Ni1 0.05, Ni3 −0.03, Ni4 −0.12 μB.", "The spins come out lying in the plane at right angles to c. Along c they cost 0.0295 meV per magnetic atom more, so K = −0.0373 MJ/m³, to within about 0.0208 from the k-points and how they are summed. K is too near its error, so which direction is easier isn't settled.", "In meV per magnetic atom, the energy along a less that along c is made of +0.0131 from spin–orbit coupling in second variation with smearing, −0.0027 from removing the smearing and −0.0399 from the dipolar fields between the atoms (without a sample's shape). Half the change in each element's spin–orbit energy is Cr +0.0589, Ni −0.0489, Si +0.0019. That splits what two elements cause together equally between them, and would add up to the first part if second order were exact.", "Orbital moments are means over a site's atoms, projected on orthogonalised (Löwdin) atomic orbitals, in second variation, and positive where parallel to the atom's spin.", "The anisotropy field 2|K|/M would be 0.53 T, but no field, magnetic hardness or energy product is given as a value, since K's sign isn't settled.", "The elements' parts nearly cancel, so second variation may be far off a self-consistent result.", "The dipolar part is summed over the spin density of the run without spin–orbit coupling. It leaves out each atom's field on itself, taking an atom to be all the points that lie nearest to it. With touching spheres as the atoms, it would be −0.0394 meV per magnetic atom, in place of −0.0399.", "In its projected form, r²SCAN sees the spin density only along the direction that is being tested, so a tilt of the spins away from that direction has no exchange field.", "The finest k-mesh has 2,304 points. The directions' energies are summed on it by tetrahedra, which have no smearing but converge more slowly with the k-mesh. The density, the spin and orbital moments and the elements' shares have a Gaussian smearing of 0.1 eV. The PAW data and the cutoff, of 528 eV, are the defaults of the DFT code.", "The remaining notes are on the crystal's structure and ground state.", "The magnetic order is undecided, since the lowest states are too close to rank with confidence."]}, "run_times": {"this_property": ["r²SCAN single point (12 atoms, 288 k-points, spin-polarised): 24 s on 4 vCPUs (Intel Xeon).", "NumPy and SciPy, dipolar sum over the spin density: 4 s on 4 vCPUs (Intel Xeon).", "r²SCAN single point with force-theorem magnetic anisotropy, continued from the converged state (12 atoms, 288 k-points, 2,304-point k-mesh for the non-self-consistent bands, spin-polarised): 3.5 min on 4 vCPUs (Intel Xeon).", "Together these used 16 vCPU-minutes."]}}